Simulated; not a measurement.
{"formula": "MoPd6In", "space_group": "P4/mmm", "property": "relaxed structure and formation energy", "method": {"name": "r²SCAN", "program": "dft", "known_error": "On alloys and other crystals with few anions or none in our tests, it missed measured formation enthalpies by 0.05 eV per atom and volumes by 1.5% on average. Its competing phases and elements may have used any of our builds. Put on one zero, their energies agreed within 0.13 meV per atom in nine of ten, but about one magnetic run in fifty ended in another state."}, "notes": ["A learned potential took the relaxation's first steps, and DFT finished it. No distortion of lower symmetry was looked for, except any that an order of spins or orbitals brings, so the crystal may be unstable against one.", "The hull is built from a list of measured and predicted phases of these elements, in the same method. Most of those were relaxed by a learned potential and then loosely by DFT, which in a few left the potential's cell as it was.", "In our tests the cohesive energies of 22 transition metals missed by 0.4 eV per atom on average, and a compound carries its elements' errors in proportion.", "The states at the Fermi level are averaged over about 0.1 eV.", "A label such as Pd1 counts that element's sites, in the structure's order.", "The formation energy is relative to bcc Mo, fcc Pd (ferromagnetic in r²SCAN, unlike the real metal; the moments lower that metal by about 10 meV per Pd atom) and tetragonal In.", "Our list of phases has no other structure of this formula, so none was compared.", "r²SCAN can give a metal moments that are too large, or that the real one lacks, and can choose the wrong order."], "structure": {"cell": {"a": 3.946, "c": 7.931}, "sites": [["Mo", "1a", 0, 0, 0], ["Pd", "1c", 0.5, 0.5, 0], ["Pd", "1d", 0.5, 0.5, 0.5], ["Pd", "4i", 0, 0.5, 0.2386], ["In", "1b", 0, 0, 0.5]], "relaxed_in": "r²SCAN", "before_relaxation": {"source": "a calculated one from the Alexandria database", "space_group": "P4/mmm", "cell": {"a": 3.977, "c": 8.026}, "sites": [["Mo", "1a", 0, 0, 0], ["Pd", "1c", 0.5, 0.5, 0], ["Pd", "1d", 0.5, 0.5, 0.5], ["Pd", "4i", 0, 0.5, 0.2378], ["In", "1b", 0, 0, 0.5]]}}, "values": {"formation_energy_eV_per_atom": -0.265, "energy_above_hull_meV_per_atom": 28, "cohesive_energy_eV_per_atom": 4.34, "band_gap_eV": 0.0, "states_at_fermi_level_per_eV_per_atom": 0.43, "unenhanced_sommerfeld_coefficient_mJ_per_K2_per_mol_of_atoms": 1.03, "density_g_per_cm3": 11.42, "volume_Å3_per_atom": 15.43, "magnetic_order": "antiferromagnetic", "kind_of_order_is_decided_in_this_method": true, "net_moment_μB_per_formula_unit": 0.0, "dimensions_of_bonding": 3, "is_polar": false, "nearest_neighbours_Å": {"Mo–Pd": 2.73, "Pd–Pd": 2.73, "Pd–In": 2.79}, "neighbours": {"Mo": "12 Pd (8 at 2.73 and 4 at 2.79 Å) [cuboctahedron]", "Pd1": "8 Pd at 2.73 Å and 4 Mo at 2.79 Å [cuboctahedron]", "Pd2": "4 In at 2.79 Å and 8 Pd at 2.86 Å [cuboctahedron]", "Pd3": "2 Mo at 2.73 Å, 8 Pd (2 at 2.73, 4 at 2.79 and 2 at 2.86 Å) and 2 In at 2.86 Å [cuboctahedron]", "In": "12 Pd (4 at 2.79 and 8 at 2.86 Å) [cuboctahedron]"}, "shortest_distances_of_other_pairs_Å": {"Mo–Mo": 3.95, "In–In": 3.95, "Mo–In": 3.97}, "lowest_mixture_of_other_formulas": [{"formula": "Pd3In", "space_group": "I4/mmm", "share_of_atoms": 0.5, "formation_energy_eV_per_atom": -0.503, "structure_is_from": "the Materials Project"}, {"formula": "MoPd2", "space_group": "Immm", "share_of_atoms": 0.312, "formation_energy_eV_per_atom": -0.079, "structure_is_from": "the Materials Project"}, {"formula": "MoPd8", "space_group": "I4/mmm", "share_of_atoms": 0.188, "formation_energy_eV_per_atom": -0.092, "structure_is_from": "Alexandria"}], "energy_above_that_mixture_meV_per_atom": 28}, "run_times": {"relaxation_and_ground_state": ["The learned potential PET-MAD, first guess at the structure, which DFT may not use (8 atoms): 12 s on 4 vCPUs (AMD EPYC).", "r²SCAN single point, 10 runs: from 9 s (8 atoms, 64 k-points, spin-polarised) to 38 s (8 atoms, 810 k-points, spin-polarised) on 4 vCPUs (AMD EPYC), summing to 3.2 min.", "r²SCAN single point, 4 runs (16 atoms, spin-polarised): from 10 s (196 k-points, light settings) to 23 s (392 k-points) on 16 vCPUs (AMD EPYC), summing to 65 s.", "r²SCAN relaxation (8 atoms, 294 k-points, spin-polarised, 5 steps): 13 s on 16 vCPUs (AMD EPYC).", "r²SCAN single point with band energies (16 atoms, 392 k-points, bands at 111 k-points, spin-polarised): 34 s on 16 vCPUs (AMD EPYC).", "Together these used 43 vCPU-minutes."]}}